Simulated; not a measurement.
{"formula": "La2TiPt4Ga3", "space_group": "P-4m2", "property": "electric field gradients and quadrupole couplings", "method": {"name": "r²SCAN", "program": "dft", "known_error": "These runs use the DFT code's usual PAW data, as the ground state did."}, "notes": ["The gradients are for atoms at rest. Vzz is the tensor's principal value of largest size. A coupling is the size of eQVzz/h, for the isotope's tabulated quadrupole moment Q (Stone, IAEA, INDC(NDS)-0833, 2021). A site's number counts its element's sites in the structure's order.", "Spin–orbit coupling is left out, which can move the gradients at and beside Pt. In our tests it moved some heavy elements' by next to nothing, and Bi's in Bi₂Se₃ by over half.", "The gradients are those of the magnetic state, whose order, uneven filling of the orbitals or slight distortion can give a site a gradient or an asymmetry that the structure's symmetry forbids. Where it makes a site's atoms differ, the largest is given. An NQR line leaves out the hyperfine field of that order, which would split it.", "The remaining notes are on the crystal's structure and ground state.", "r²SCAN can give a metal moments that are too large, or that the real one lacks, and can choose the wrong order."], "caution": "Some of these results are doubtful; see the notes after them.", "values": {"sites": {"La": {"Vzz_1e21_V_per_m2": 6.55, "asymmetry": 0.35, "isotope": "139La", "quadrupole_coupling_size_MHz": 32.6, "highest_NQR_line_MHz": 6.9}, "Ti": {"Vzz_1e21_V_per_m2": 0.96, "asymmetry": 0.0, "isotope": "49Ti", "quadrupole_coupling_size_MHz": 5.73, "highest_NQR_line_MHz": 1.23}, "Pt1": {"Vzz_1e21_V_per_m2": 7.71, "asymmetry": 0.0, "Vzz_axis": "along c"}, "Pt2": {"Vzz_1e21_V_per_m2": 5.47, "asymmetry": 0.0, "Vzz_axis": "along c"}, "Pt3": {"Vzz_1e21_V_per_m2": 24.3, "asymmetry": 0.37, "Vzz_axis": "at right angles to c"}, "Ga1": {"Vzz_1e21_V_per_m2": 0.28, "asymmetry": 0.0, "isotope": "69Ga", "quadrupole_coupling_size_MHz": 1.17, "highest_NQR_line_MHz": 0.584}, "Ga2": {"Vzz_1e21_V_per_m2": -3.55, "asymmetry": 0.18, "isotope": "69Ga", "quadrupole_coupling_size_MHz": 14.7, "highest_NQR_line_MHz": 7.39}}}, "structure": {"cell": {"a": 4.305, "c": 10.611}, "sites": [["La", "2g", 0, 0.5, 0.2545], ["Ti", "1a", 0, 0, 0], ["Pt", "1c", 0.5, 0.5, 0.5], ["Pt", "1d", 0, 0, 0.5], ["Pt", "2g", 0, 0.5, 0.8633], ["Ga", "1b", 0.5, 0.5, 0], ["Ga", "2g", 0, 0.5, 0.6266]], "relaxed_in": "r²SCAN", "starting_structure": "a calculated one from the Alexandria database"}, "ground_state": {"method": "r²SCAN", "program": "dft", "energy_above_hull_meV_per_atom": 33, "magnetic_order": "antiferromagnetic", "kind_of_order_is_decided_in_this_method": false}, "notes_on_the_results": {"notes": ["At Pt1, a coarser mesh of k-points changes the gradient by 6%.", "At Pt2, a coarser mesh of k-points changes the gradient by 18%.", "By Löwdin's projections in the DFT code, Pt1's d orbitals hold 8.99 electrons, and dxy + dx²−y² − (dxz + dyz)/2 − dz² is −0.05, with z along the axis of Vzz; Pt2's d orbitals hold 9.00 electrons, and dxy + dx²−y² − (dxz + dyz)/2 − dz² is −0.05, with z along the axis of Vzz; Pt3's d orbitals hold 8.94 electrons, and dxy + dx²−y² − (dxz + dyz)/2 − dz² is +0.03, with z along the axis of Vzz. These counts move charge from anions to cations, so they compare only between sites with like neighbours, and to about 0.03 electron. A positive imbalance makes Vzz more positive, but uneven p orbitals, which aren't counted, often outweigh it.", "The gradient at Pt1, Pt2 and Pt3 is what is left of large parts that cancel.", "At La, Ti, Ga1 and Ga2, a coarser mesh of k-points may change the gradient by up to a quarter, or by 0.04 × 10²¹ V/m² where it is small.", "We haven't compared a gradient at Pt1, Pt2 and Pt3 with measurement, so the known error doesn't cover it.", "The remaining notes are on the crystal's structure and ground state.", "The magnetic order is undecided, since the lowest states are too close to rank with confidence."]}, "run_times": {"this_property": ["r²SCAN single point with electric field gradients (20 atoms, 484 k-points, spin-polarised): 3.5 min on 16 vCPUs (Intel Xeon).", "r²SCAN single point with electric field gradients on a coarser k-mesh as a check (20 atoms, 256 k-points, spin-polarised): 11 min on 4 vCPUs (Intel Xeon).", "r²SCAN single point (20 atoms, 256 k-points, spin-polarised): 64 s on 16 vCPUs (AMD EPYC).", "Together these used 2.0 vCPU-hours."]}}